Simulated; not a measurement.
{"formula": "TcBr3", "space_group": "Pmmn", "property": "electronic permittivity and Born charges", "method": {"name": "HSE06 perturbation theory, with the ions held, on the structure from r²SCAN+rVV10, in its magnetic order and averaged over that order's domains", "program": "dft", "known_error": "In our tests of HSE06 on 15 magnetic insulators, beside four in which it gave no value or didn't finish, the electronic permittivity was typically 6% from the measured one, and no crystal's mean error was much over 10%, except in two compounds of Eu, whose values were 20 and 51% too high, but no tested crystal was made of layers or chains or had a moment on a 4d or 5d metal."}, "notes": ["The indices and the reflectance, at normal incidence, hold well below the gap and above the vibrations, and the polarisability is by Clausius and Mossotti's relation. A single permittivity is a mean over directions, and the single index and the reflectance follow from the mean electronic permittivity. The principal indices are listed lowest first, and the birefringence is their spread.", "Tensors have x along a and y in the plane of a and b, and a Born tensor is that of the atom at its site's listed position, with a row for each direction of the field. An element's sites are numbered in the structure's order.", "The structure's stability wasn't tested in HSE06.", "The remaining notes are on the crystal's structure and ground state.", "A real form can lie above another if it is made at high pressure or temperature. DFT can also misrank two forms, as r²SCAN puts rutile above anatase, and hcp Co above bcc.", "Without a U, the gap in r²SCAN+rVV10 of a compound with moments on an open d shell can be several times too narrow.", "r²SCAN+rVV10 can choose the wrong magnetic order, or give one to a crystal that really has none."], "caution": "Some of these results are doubtful; see the notes after them.", "structure": {"origin_choice": 2, "cell": {"a": 6.026, "b": 11.197, "c": 6.47}, "sites": [["Tc", "4f", 0.023, 0.25, 0.242], ["Br", "2a", 0.25, 0.25, 0.9167], ["Br", "2b", 0.25, 0.75, 0.4559], ["Br", "4e", 0.25, 0.0869, 0.404], ["Br", "4e", 0.25, 0.599, 0.9086]], "relaxed_in": "r²SCAN+rVV10", "starting_structure": "a measured one from the Crystallography Open Database"}, "values": {"electronic_permittivity": 5.24, "refractive_index": 2.29, "principal_refractive_indices": [2.02, 2.023, 2.747], "birefringence": 0.726, "reflectance_below_the_gap": 0.154, "electronic_polarisability_Å3_per_formula_unit": 15.3, "electronic_permittivity_tensor": [[7.54, 0, 0], [0, 4.09, 0], [0, 0, 4.08]], "born_charges_e": [{"site": "Tc", "mean": 2.11, "tensor": [[3.15, 0, -0.05], [0, 1.58, 0], [-0.01, 0, 1.59]]}, {"site": "Br1", "mean": -0.64, "tensor": [[-0.83, 0, 0], [0, -0.06, 0], [0, 0, -1.03]]}, {"site": "Br2", "mean": -0.77, "tensor": [[-1.28, 0, 0], [0, -0.09, 0], [0, 0, -0.92]]}, {"site": "Br3", "mean": -0.62, "tensor": [[-0.75, 0, 0], [0, -0.78, 0.42], [0, 0.41, -0.33]]}, {"site": "Br4", "mean": -0.78, "tensor": [[-1.35, 0, 0], [0, -0.72, 0.39], [0, 0.36, -0.28]]}]}, "ground_state": {"method": "r²SCAN+rVV10", "program": "dft", "energy_above_hull_meV_per_atom": 31, "magnetic_order": "antiferromagnetic"}, "notes_on_the_results": {"notes": ["Those differ slightly, which adds to the error of any difference between the runs, and can by itself fail a check.", "The field's first k-mesh was too coarse, so HSE06's response is from a finer one.", "Where the gap without exact exchange is narrow or closed, as it is here, HSE06's electronic permittivity can be far off.", "The remaining notes are on the crystal's structure and ground state.", "Another structure of this formula, one built by analogy with a form of TcCl₃, in space group R-3m, lies 22 meV per atom below the crystal.", "In its magnetic order, a distortion shifts atoms by up to 0.04 Å, which is averaged out in the structure that is given."]}, "run_times": {"this_property": ["HSE06 single point (32 atoms, 9 k-points, spin-polarised): 53 s on 16 vCPUs (AMD EPYC).", "HSE06 DFPT permittivity and Born charges with their ground state (32 atoms, 9 k-points, spin-polarised): 3.2 h on 32 vCPUs (Intel Xeon).", "PBEsol+U single point, 2 runs (32 atoms, 12 k-points, spin-polarised): 23 to 37 s each on 4 vCPUs (AMD EPYC).", "PBEsol+U single point (32 atoms, 45 k-points, spin-polarised): 28 s on 16 vCPUs (Intel Xeon).", "PBEsol+U search for the lowest filling of the orbitals (32 atoms, 9 k-points, spin-polarised, light settings): 3.2 min on 4 vCPUs (AMD EPYC).", "PBEsol+U single point with band energies, 3 runs (32 atoms, 45 k-points, spin-polarised): from 13 s (bands at 10 k-points) to 84 s (bands at 42 k-points) on 16 vCPUs, summing to 2.2 min.", "PBEsol+U DFPT permittivity and Born charges with their ground state (32 atoms, 9 k-points, spin-polarised): 9.9 min on 16 vCPUs (Intel Xeon).", "PBEsol+U DFPT permittivity and Born charges with their ground state (32 atoms, 30 k-points, 48-point k-mesh for the field's response in a reduced basis, spin-polarised): 14 min on 32 vCPUs (Intel Xeon).", "HSE06 DFPT permittivity and Born charges with their ground state (32 atoms, 45 k-points, further k-points of its own for the field's response, spin-polarised): 74 min on 32 vCPUs (Intel Xeon).", "Together these used 153 vCPU-hours."]}}